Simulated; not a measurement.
{"step": "Mo(N(CH3)2)4* → Mo(N(CH3)2)3* + N(CH3)2*", "covered_by": "NH*, 16 in the cell, or 9.1 a nm²", "face": "Mo(110)", "about": "Part of a network of reactions for the thermal atomic layer deposition of Mo on itself. The slab was cut from the crystal at rev-vdW-DF2's lattice (a = 3.149 Å), and is 6.7 Å thick, with its lowest 50% of atoms held. In rev-vdW-DF2's tests of this slab with Cl, CO and an adatom, a finer k-mesh than the energies' moved an energy of adsorption by up to 0.03 eV (1.5%), a wider cell (where the site was the same) by 0.02 eV (0.8%), and more held layers by 0.02 eV (0.9%), where the percentages are of those energies' mean size. ", "method": "Plane-wave PAW DFT in our DFT code. rev-vdW-DF2 made the structures and vibrations, from starts that learned potentials proposed, and r²SCAN+rVV10, optB88-vdW and RPBE are single points on those structures. optB88-vdW is close kin to rev-vdW-DF2, so their agreement shows little. RPBE has no dispersion, so it binds large fragments too weakly, to the slab and to each other. A star marks what is adsorbed. Energies are electronic, with no zero-point energy unless they say so. PET-MAD ran with D3 dispersion. The slab is Mo100, with its lowest 50 atoms held, in a cell of 1.75 nm² by 25 Å, with a dipole correction. Its k-mesh is 2×2 shifted for structures and 3×3 for energies, which are extrapolated from a Gaussian smearing of 0.2 eV. Each energy had a search for lower electronic states. rev-vdW-DF2's also tested for a magnet, and the other methods have spin only where it found one. In a bond or a structure the slab's atoms are marked (s) and the layer's (l), and z is from the slab's highest atom under the layer alone. Atoms count as bonded within 1.22 times the sum of their covalent radii plus 0.1 Å, and hollows of different stacking aren't told apart. Wavenumbers are with the slab held still, so by the reduced mass the stretch of a bond to one of its atoms is too low, by up to about half where that atom is much the lighter. The layer is held still too, so the stretch of a heavy atom's bond to one of its light atoms can be several times too low. The layer's copies are spectators, and whatever the equation names is added to them. Every structure has that same count, which stay whole on the slab but are arranged anew, and its energy is taken against the layer alone, as its own search arranged it, which needn't be the lowest way. What is added can squeeze the spectators into the rest of a small cell, which can cost more than on a wide face at this coverage. Only a metal atom that is added, bare or in a complex, may bond to spectators, and not if one of its ligands is their like. Any other bond to one counts as another species, and so as another step. Whether such a layer would form, or last at a process's temperature, isn't tested here. Each reactant and product is at its lowest found, in a cell of its own with the whole layer. But Mo(N(CH3)2)4* was sought by landing the free molecule, so a lower form may lie behind a barrier. A path may pass through such a form, and the values still count from the given one.", "the_layer_alone_in_rev-vdW-DF2": {"copies_by_their_bonds": {"N to 3 Mo": 11, "N to 4 Mo": 5}}, "search": "The learned potential PET-MAD began 18 scans and 40 guesses with the bonds half made, tried tops in 64 further arrangements of the spectators, and refined the lowest. DFT tried 2 of its lowest paths, and a lower one may exist. Moves between sites, of the spectators too, are taken to be faster than the step.", "known_errors": ["Against 15 barriers of small molecules on Ru, Rh, Ir and NiAl, derived from measurements (three are those of functionals that match molecular beams, one of them RPBE), the mean absolute error was 0.41 eV (46% of the mean size) in rev-vdW-DF2, 0.50 (55%) in r²SCAN+rVV10, 0.35 (39%) in optB88-vdW and 0.16 (18%) in RPBE. On average rev-vdW-DF2 put the 7 from the gas 0.56 eV (77%) too low, the 5 splittings on the surface 0.29 eV (31%) too low and the 3 recombinations 0.28 eV (22%) too high. In rev-vdW-DF2, 29 differences between them of over 0.2 eV (0.87 on average) were 58% off, and 86% had the right sign. So rev-vdW-DF2 missed our pass mark (0.2 eV and 25%, with differences under 50% off and 85% right in sign). RPBE met it. Trends between faces are barely tested. No measured case had a halogen, a precursor or a large ligand, or was on Mo or a silicide.", "In all 26 whole reactions that were checked against tabulated enthalpies (of metal halides, carbonyls and RuO₄), all four methods put the way from the gaseous precursor to the film too far uphill, by a mean 1.6 to 1.9 eV a molecule (47% to 57% of the mean size). Their spread doesn't show this error, and how it's shared among the steps is unknown.", "That check is of clean faces. Among spectators only two values were checked, water's binding among O on Ru and CO's barrier to burning among O on Rh (with 0.44 of a layer, against the measured 0.5), and the mean absolute error was 0.18 eV (20% of the mean size) in rev-vdW-DF2, 0.33 (37%) in r²SCAN+rVV10, 0.18 (21%) in optB88-vdW and 0.27 (30%) in RPBE. These are too few for a pass.", "A lower arrangement may exist. A fragment that is no step's reactant has seldom had such a start.", "Of 161 random states and tops on covered faces, a search twice as long from another seed found one lower by over 0.1 eV for 29 (18%), by 1.12 eV at most, and only a higher one for 25. It found one for 1 of the 2 that had none.", "In 14 random cases with no spin in the narrower cells, VASP's r²SCAN+rVV10 gave the saddles' heights over their two ends within 0.008 eV of this program's on average (1.0% of their mean size), and 0.04 eV at worst."], "outcome": "The top is a saddle that was converged on DFT's forces, with a negative curvature along its mode. DFT relaxations from its two sides gave the structures before and after it. Those could stop at 0.05 eV/Å, so either may be a shelf and no true minimum.", "top_above_the_reactants_eV": {"covered": {"rev-vdW-DF2": 0.65, "r²SCAN+rVV10": 0.63, "optB88-vdW": 0.67, "RPBE": 0.85, "range": "0.22 eV, 31% of their mean size (0.04 eV without RPBE)"}, "clean": {"rev-vdW-DF2": 0.05, "r²SCAN+rVV10": 0.05, "optB88-vdW": 0.04, "RPBE": -0.04}}, "top_above_the_free_molecule_eV": {"covered": {"r²SCAN+rVV10": -1.16, "optB88-vdW": -0.61, "RPBE": 3.62, "signs": "differ, but only by RPBE's"}, "clean": {"rev-vdW-DF2": -3.96, "r²SCAN+rVV10": -4.35, "optB88-vdW": -3.94, "RPBE": -0.52}}, "rise_of_the_top_from_the_clean_face_eV": {"rev-vdW-DF2": 3.34, "r²SCAN+rVV10": 3.19, "optB88-vdW": 3.32, "RPBE": 4.14, "range": "0.95 eV, 27% of their mean size (0.15 eV without RPBE)", "signs": "agree"}, "entrance": "PET-MAD pressed the molecule through the layer onto the slab and lifted it off in several ways, and DFT relaxed only the highest point of the lowest one or two, with the height of its centre held and springs that keep its bonds from stretching far, which can raise it. A point whose layer then moved by over 0.8 Å is passed over, so the easiest way in may be lower. It lay 3.8 Å from the slab, and at -0.29 eV against the free molecule in rev-vdW-DF2. So no clear barrier over the gas was seen, but the potential may hide one further in.", "rates": {"about": "By transition-state theory, at kT/h over the highest in free energy of the top and the two sides, with no tunnelling, diffusion or count of equivalent paths. Where two fragments meet, a constant is per site, and is to be multiplied by both coverages. The adsorbate's atoms vibrate harmonically on a rigid slab, with imaginary modes and those under 50 cm⁻¹ raised to that, which understates the entropy of what is loosely bound. They leave out the layer's own vibrations and the entropy of its arrangements. The products apart have no energy here, so no rise to them is counted.", "°C": [200, 300, 400], "forward": {"rev-vdW-DF2_zero_point_change_to_the_top_eV": -0.01, "rev-vdW-DF2_prefactor_over_the_top_at_300_°C_per_s": "2.3e+12", "log10_rate_constant_per_s": {"rev-vdW-DF2": [5.6, 6.8, 7.6], "r²SCAN+rVV10": [5.7, 6.9, 7.7], "optB88-vdW": [5.4, 6.6, 7.5], "RPBE": [3.5, 5.0, 6.1], "range": [2.2, 1.9, 1.6], "range_without_RPBE": [0.3, 0.3, 0.2]}}, "from_the_gas": {"about": "Of an ideal gas that is trapped at every collision, and then either leaves or takes this step, on 15 sites a nm². It assumes a free way to where the path begins, which may be a ready hole in the layer, so the real chance may be orders of magnitude lower.", "collisions_per_site_and_s_at_10_Pa": [4900.0, 4400.0, 4100.0], "log10_chance_per_collision_if_the_way_in_is_free": {"rev-vdW-DF2": [-5.1, -6.0, -6.6], "r²SCAN+rVV10": [-0.1, -1.3, -2.6], "optB88-vdW": [-5.2, -6.1, -6.7], "RPBE": [-50.3, -43.3, -38.4], "range": [50.2, 42.0, 35.8], "range_without_RPBE": [5.1, 4.8, 4.1]}}}, "in_rev-vdW-DF2": {"apart": {"Mo(N(CH3)2)4*": "Mo to 3 Mo; N to 1 Mo (×3)"}, "along_the_path": {"before": {"eV_against_the_top_on_the_structures_mesh": -0.27, "parting_Mo1–N24_Å": 2.1, "bonded": "Mo to 3 Mo; N to 1 Mo (×3)"}, "top": {"eV_against_the_top_on_the_structures_mesh": 0.0, "parting_Mo1–N24_Å": 2.28, "bonded": "Mo to 3 Mo; N to 1 Mo (×3)"}, "after": {"eV_against_the_top_on_the_structures_mesh": -0.31, "parting_Mo1–N24_Å": 3.23, "bonded": "Mo to 3 Mo; N to 1 Mo (×2); N to 2 Mo"}}, "at_the_top": {"bonds_to_the_slab_Å": {"Mo1–Mo(s)": [2.55, 2.81, 2.91], "N6–Mo(s)": [2.28], "N15–Mo(s)": [2.29], "N24–Mo(s)": [2.35]}, "own_bonds_Å": {"Mo1–N6": 2.11, "C2–N6": 1.47, "N6–C7": 1.47, "Mo1–N15": 2.11, "C11–N15": 1.48, "N15–C16": 1.47, "Mo1–N24": 2.28, "C20–N24": 1.48, "N24–C25": 1.47, "Mo1–N33": 2.15, "C29–N33": 1.45, "N33–C34": 1.45}, "bader_charge_e": -0.8, "bader_charges_e": {"Mo1": 1.25, "C2": 0.31, "N6": -1.07, "C7": 0.3, "C11": 0.3, "N15": -1.08, "C16": 0.29, "C20": 0.29, "N24": -1.08, "C25": 0.28, "C29": 0.34, "N33": -1.05, "C34": 0.34}, "work_function_eV": {"the_layer_alone": 3.08, "with_it": 3.01}, "moment_of_the_cell_μB": 0.42, "wavenumbers_cm-1": "72i 71 80 94 99 112 134 146 157 164 179 185 190 200 206 211 221 224 237 243 249 259 271 290 307 314 321 333 348 372 406 411 423 430 464 508 519 529 546 890 895 906 923 986 991 997 1033 1048 1051 1058 1059 1081 1089 1091 1094 1103 1111 1111 1118 1170 1174 1177 1198 1352 1356 1366 1371 1377 1380 1390 1396 1399 1402 1408 1412 1415 1421 1423 1426 1428 1436 1443 1444 1451 1457 1461 1471 2786 2798 2801 2815 2846 2869 2875 2888 2892 2899 2918 2929 2935 2941 2943 2962 2968 2992 3016 3069 3070 3071 3100 3114", "to_the_nearest_spectators_Å": ["H21–H(l) 1.87", "H4–H(l) 1.94", "H12–H(l) 2.00"], "structure_Å": "Mo1 0.00 0.00 2.22; C2 -0.97 2.85 3.05; H3 -1.90 2.91 2.48; H4 -0.62 3.88 3.24; H5 -1.15 2.38 4.03; N6 0.05 2.11 2.29; C7 1.35 2.43 2.91; H8 1.68 3.43 2.58; H9 2.13 1.71 2.60; H10 1.27 2.41 4.00; C11 -2.22 -2.01 3.01; H12 -3.30 -2.21 3.05; H13 -1.76 -2.84 2.48; H14 -1.85 -1.97 4.05; N15 -1.98 -0.73 2.31; C16 -2.96 0.21 2.88; H17 -2.80 1.21 2.48; H18 -2.92 0.23 3.98; H19 -3.97 -0.11 2.58; C20 0.82 -2.84 3.00; H21 1.60 -3.58 3.26; H22 0.49 -2.38 3.95; H23 0.00 -3.36 2.51; N24 1.40 -1.80 2.12; C25 2.77 -1.62 2.63; H26 2.79 -1.60 3.73; H27 3.39 -2.48 2.31; H28 3.21 -0.68 2.25; C29 -0.45 0.13 5.33; H30 -1.47 0.05 4.93; H31 -0.34 -0.68 6.09; H32 -0.39 1.08 5.90; N33 0.56 0.03 4.30; C34 1.84 0.16 4.97; H35 2.10 -0.74 5.57; H36 2.67 0.35 4.28; H37 1.82 1.01 5.69; Mo(s) -1.75 -0.75 0.03; Mo(s) 0.97 -0.85 0.02; Mo(s) 0.14 1.76 0.03; H(l) 1.44 -5.07 2.14; H(l) 0.45 5.15 2.23; H(l) -5.11 -2.17 2.19"}}, "notes": ["Where a top lies below the reactants or the products, the barrier is only the rise to the higher of those.", "In RPBE the reactant lies above the free molecule at this structure, so barriers and rates from that state mean little there."], "doubts": ["Some of these results are doubtful; see the notes after them."], "notes_on_the_results": {"doubts": ["In rev-vdW-DF2 1 of 4 starts of Mo(N(CH3)2)4* on the clean face didn't stay as they were. The lowest of those became Mo(N(CH3)2)3* + N(CH3)2*, 0.15 eV above the given state, which may be short-lived."]}, "run_times": ["a search for a fragment's layers with the learned potential PET-MAD (158 atoms): 1,638 s on 16 vCPUs (AMD EPYC).", "anneals by molecular dynamics, and relaxations with a learned potential, and not DFT (132 atoms): 91 s on one shared H100.", "relaxations with a learned potential, and not DFT (132 atoms): 2 s on one shared H100.", "rev-vdW-DF2 relaxation of a slab in our DFT code, 5 runs (132 atoms): 108 to 165 s each on 16 vCPUs (AMD EPYC).", "rev-vdW-DF2 single point on a slab in our DFT code, with a search for lower electronic states, 3 runs (132 atoms): 90 to 723 s each on 16 vCPUs (AMD EPYC).", "a search for a fragment's poses with the learned potential PET-MAD (137 atoms): 849 s on 16 vCPUs (AMD EPYC).", "a search for a step's saddles with the learned potential PET-MAD, 2 runs (137 to 169 atoms): 1,528 to 2,894 s each on 16 vCPUs (AMD EPYC).", "a search for a fragment's poses among spectators with the learned potential PET-MAD (169 atoms): 1,382 s on 16 vCPUs (AMD EPYC).", "rev-vdW-DF2 search for a saddle and its ends in our DFT code, with the learned potential PET-MAD choosing the steps (169 atoms): 5,606 s on 16 vCPUs (Intel Xeon).", "r²SCAN+rVV10 single point on a slab in our DFT code, with a search for lower electronic states (132 atoms): 503 s on 16 vCPUs (AMD EPYC).", "optB88-vdW single point on a slab in our DFT code, with a search for lower electronic states (132 atoms): 181 s on 16 vCPUs (AMD EPYC).", "RPBE single point on a slab in our DFT code, with a search for lower electronic states (132 atoms): 142 s on 16 vCPUs (AMD EPYC).", "a run of our DFT code that needed more memory (169 atoms): 388 s on 16 vCPUs (AMD EPYC).", "rev-vdW-DF2 single point on a slab in our DFT code, with a search for lower electronic states (169 atoms): 779 s on 32 vCPUs (AMD EPYC).", "r²SCAN+rVV10 single point on a slab in our DFT code, with a search for lower electronic states (169 atoms): 1,355 s on 32 vCPUs (Intel Xeon).", "optB88-vdW single point on a slab in our DFT code, with a search for lower electronic states (169 atoms): 415 s on 32 vCPUs (AMD EPYC).", "RPBE single point on a slab in our DFT code, with a search for lower electronic states (169 atoms): 239 s on 32 vCPUs (Intel Xeon).", "rev-vdW-DF2 force constants of an adsorbate by finite differences in our DFT code, 7 runs (169 atoms): 1,209 to 3,887 s each on 16 vCPUs (AMD EPYC, Intel Xeon)."]}